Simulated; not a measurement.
{"series": "The ions of CuX, in the gas", "what_changes": "the ligand X", "about": "These values are gathered from the members' own records, and the series may have further members that aren't given here. A pair of members is compared in the methods that have both. The methods disagree on it if two put it in opposite orders, each by more than any stated margin, and it's otherwise too close to tell if one is within that margin. Signs are counted likewise. A percentage is null where the mean size is within the margin. Agreement between methods doesn't show that they're right.", "quantities": [{"quantity": "the vertical ionisation energy, in eV", "methods_and_checks": ["Single points in PySCF, in a triple-zeta basis with diffuse functions (quadruple zeta for CCSD(T)), on ωB97X-D3(BJ) structures, with a shared spin–orbit shift and, unless the value is vertical, zero-point energy. A member may never have been made. The check that follows covers only the members that are marked as within it. On 24 measured vertical ionisation energies of transition metals' compounds (d⁰ and d¹⁰ halides and oxides, metallocenes and two carbonyls), ωB97M-V is off by a mean of 0.22 eV (2.3%), which passes the limit of 5% that was set beforehand, as do its trends."], "members": [{"member": "CuCp (X = Cp)", "ωB97M-V": 7.67, "PBE0-D3(BJ)": 7.57, "r²SCAN-D4": 7.44, "B2GP-PLYP-D3(BJ)": 7.71, "CCSD(T)": 7.77}, {"member": "Cu(allyl) (X = allyl, allyl)", "ωB97M-V": 7.77, "PBE0-D3(BJ)": 7.7, "r²SCAN-D4": 7.71, "B2GP-PLYP-D3(BJ)": 7.87, "CCSD(T)": 7.94}, {"member": "CuH (X = H)", "ωB97M-V": 9.39, "PBE0-D3(BJ)": 9.38, "r²SCAN-D4": 9.46, "B2GP-PLYP-D3(BJ)": 9.98, "CCSD(T)": 9.49}, {"member": "CuMe (X = Me)", "ωB97M-V": 8.71, "PBE0-D3(BJ)": 8.69, "r²SCAN-D4": 8.75, "B2GP-PLYP-D3(BJ)": 8.82, "CCSD(T)": 8.82}, {"member": "CuEt (X = Et)", "ωB97M-V": 8.28, "PBE0-D3(BJ)": 8.23, "r²SCAN-D4": 8.27, "B2GP-PLYP-D3(BJ)": 8.42, "CCSD(T)": 8.4}, {"member": "CuF (X = F)", "note": "It's within the check. ωB97M-V's vertical ionisation energy is 0.45 eV (4%) below the measured value that our check had for this molecule. CCSD(T) is within 0.22 eV of it. The double hybrid lies 0.65 eV outside the other functionals' range for this value. Either side may be wrong, as where one determinant describes a species badly.", "ωB97M-V": 10.45, "PBE0-D3(BJ)": 10.37, "r²SCAN-D4": 10.37, "B2GP-PLYP-D3(BJ)": 11.1, "CCSD(T)": 10.68}, {"member": "CuCl (X = Cl)", "note": "It's within the check.", "ωB97M-V": 10.04, "PBE0-D3(BJ)": 9.94, "r²SCAN-D4": 9.82, "B2GP-PLYP-D3(BJ)": 10.12, "CCSD(T)": 10.13}, {"member": "CuBr (X = Br)", "note": "It's within the check. The spin–orbit shift, which is only rough for a transition metal's ions, is 0.15 eV for this value.", "ωB97M-V": 9.48, "PBE0-D3(BJ)": 9.46, "r²SCAN-D4": 9.36, "B2GP-PLYP-D3(BJ)": 9.55, "CCSD(T)": 9.56}, {"member": "CuI (X = I)", "note": "It's within the check. The spin–orbit shift, which is only rough for a transition metal's ions, is 0.30 eV for this value.", "ωB97M-V": 8.76, "PBE0-D3(BJ)": 8.8, "r²SCAN-D4": 8.72, "B2GP-PLYP-D3(BJ)": 8.8, "CCSD(T)": 8.8}, {"member": "Cu(NH2) (X = NH2, amido)", "ωB97M-V": 8.38, "PBE0-D3(BJ)": 8.32, "r²SCAN-D4": 8.35, "B2GP-PLYP-D3(BJ)": 8.49, "CCSD(T)": 8.45}, {"member": "Cu(NHMe) (X = NHMe, methylamido)", "ωB97M-V": 7.53, "PBE0-D3(BJ)": 7.47, "r²SCAN-D4": 7.51, "B2GP-PLYP-D3(BJ)": 7.63, "CCSD(T)": 7.62}, {"member": "Cu(NMe2) (X = NMe2, dimethylamido)", "ωB97M-V": 6.98, "PBE0-D3(BJ)": 6.92, "r²SCAN-D4": 6.98, "B2GP-PLYP-D3(BJ)": 7.08, "CCSD(T)": 7.08}, {"member": "Cu(NEtMe) (X = NEtMe, ethylmethylamido)", "ωB97M-V": 6.88, "PBE0-D3(BJ)": 6.81, "r²SCAN-D4": 6.85, "B2GP-PLYP-D3(BJ)": 6.98, "CCSD(T)": 6.99}, {"member": "Cu(NEt2) (X = NEt2, diethylamido)", "ωB97M-V": 6.78, "PBE0-D3(BJ)": 6.7, "r²SCAN-D4": 6.73, "B2GP-PLYP-D3(BJ)": 6.88, "CCSD(T)": 6.89}, {"member": "Cu(OH) (X = OH, hydroxo)", "ωB97M-V": 9.27, "PBE0-D3(BJ)": 9.18, "r²SCAN-D4": 9.14, "B2GP-PLYP-D3(BJ)": 9.52, "CCSD(T)": 9.44}, {"member": "Cu(OMe) (X = OMe, methoxo)", "ωB97M-V": 8.46, "PBE0-D3(BJ)": 8.37, "r²SCAN-D4": 8.34, "B2GP-PLYP-D3(BJ)": 8.65, "CCSD(T)": 8.61}, {"member": "Cu(OEt) (X = OEt, ethoxo)", "ωB97M-V": 8.34, "PBE0-D3(BJ)": 8.23, "r²SCAN-D4": 8.18, "B2GP-PLYP-D3(BJ)": 8.53, "CCSD(T)": 8.5}, {"member": "Cu(OiPr) (X = OiPr, isopropoxo)", "ωB97M-V": 8.3, "PBE0-D3(BJ)": 8.18, "r²SCAN-D4": 8.13, "B2GP-PLYP-D3(BJ)": 8.49, "CCSD(T)": 8.45}, {"member": "Cu(OtBu) (X = OtBu, tert-butoxo)", "ωB97M-V": 8.23, "PBE0-D3(BJ)": 8.1, "r²SCAN-D4": 8.04, "B2GP-PLYP-D3(BJ)": 8.43, "CCSD(T)": 8.39}, {"member": "Cu(O2CH) (X = O2CH, formato)", "note": "The double hybrid lies 0.79 eV outside the other functionals' range for this value. Either side may be wrong, as where one determinant describes a species badly.", "ωB97M-V": 9.38, "PBE0-D3(BJ)": 9.17, "r²SCAN-D4": 8.9, "B2GP-PLYP-D3(BJ)": 10.17, "CCSD(T)": 9.61}, {"member": "Cu(OAc) (X = OAc, acetato)", "note": "The double hybrid lies 0.80 eV outside the other functionals' range for this value. Either side may be wrong, as where one determinant describes a species badly.", "ωB97M-V": 8.93, "PBE0-D3(BJ)": 8.68, "r²SCAN-D4": 8.4, "B2GP-PLYP-D3(BJ)": 9.73, "CCSD(T)": 9.15}, {"member": "Cu(acac) (X = acac, acetylacetonato)", "note": "The double hybrid lies 0.75 eV outside the other functionals' range for this value. Either side may be wrong, as where one determinant describes a species badly.", "ωB97M-V": 8.13, "PBE0-D3(BJ)": 7.84, "r²SCAN-D4": 7.57, "B2GP-PLYP-D3(BJ)": 8.88}, {"member": "Cu(hfac) (X = hfac, hexafluoroacetylacetonato)", "note": "The double hybrid lies 0.76 eV outside the other functionals' range for this value. Either side may be wrong, as where one determinant describes a species badly.", "ωB97M-V": 9.32, "PBE0-D3(BJ)": 9.04, "r²SCAN-D4": 8.71, "B2GP-PLYP-D3(BJ)": 10.08}, {"member": "Cu(thd) (X = thd, 2,2,6,6-tetramethyl-3,5-heptanedionato)", "note": "The double hybrid lies 0.75 eV outside the other functionals' range for this value. Either side may be wrong, as where one determinant describes a species badly.", "ωB97M-V": 7.89, "PBE0-D3(BJ)": 7.54, "r²SCAN-D4": 7.23, "B2GP-PLYP-D3(BJ)": 8.64}, {"member": "Cu(dmap) (X = dmap, 1-dimethylamino-2-propoxo)", "note": "The double hybrid lies 0.68 eV outside the other functionals' range for this value. Either side may be wrong, as where one determinant describes a species badly.", "ωB97M-V": 7.3, "PBE0-D3(BJ)": 7.04, "r²SCAN-D4": 6.87, "B2GP-PLYP-D3(BJ)": 7.98}], "agreement": {"margin": 0.05, "all methods": {"on_each_member's_sign": {"agree": 25, "disagree": 0}, "on_each_pair's_order": {"agree": 249, "disagree": 35, "too_close_to_tell": 16}}, "PBE0-D3(BJ) against ωB97M-V": {"on_each_member's_sign": {"agree": 25, "disagree": 0}, "on_each_pair's_order": {"agree": 286, "disagree": 2, "too_close_to_tell": 12}, "mean_difference": -0.117, "mean_absolute_difference_as_percent_of_the_mean_size": 1.4, "mean_absolute_difference_in_changes_between_members_as_percent_of_their_mean_size": 9.7}, "r²SCAN-D4 against ωB97M-V": {"on_each_member's_sign": {"agree": 25, "disagree": 0}, "on_each_pair's_order": {"agree": 277, "disagree": 11, "too_close_to_tell": 12}, "mean_difference": -0.193, "mean_absolute_difference_as_percent_of_the_mean_size": 2.4, "mean_absolute_difference_in_changes_between_members_as_percent_of_their_mean_size": 21.4}, "B2GP-PLYP-D3(BJ) against ωB97M-V": {"on_each_member's_sign": {"agree": 25, "disagree": 0}, "on_each_pair's_order": {"agree": 266, "disagree": 22, "too_close_to_tell": 12}, "mean_difference": 0.315, "mean_absolute_difference_as_percent_of_the_mean_size": 3.7, "mean_absolute_difference_in_changes_between_members_as_percent_of_their_mean_size": 27.7}, "CCSD(T) against ωB97M-V": {"on_each_member's_sign": {"agree": 21, "disagree": 0}, "on_each_pair's_order": {"agree": 200, "disagree": 0, "too_close_to_tell": 10}, "mean_difference": 0.131, "mean_absolute_difference_as_percent_of_the_mean_size": 1.6, "mean_absolute_difference_in_changes_between_members_as_percent_of_their_mean_size": 5.2}}}, {"quantity": "the adiabatic ionisation energy, in eV", "methods_and_checks": ["Single points in PySCF, in a triple-zeta basis with diffuse functions (quadruple zeta for CCSD(T)), on ωB97X-D3(BJ) structures, with a shared spin–orbit shift and, unless the value is vertical, zero-point energy. A member may never have been made. Each ion has the lowest form that any start reached. Other isomers weren't searched for, and may lie lower. The check that follows covers only the members that are marked as within it. On 23 measured adiabatic ionisation energies of transition metals' compounds (small oxides, carbonyls, Cp compounds and three monofluorides), ωB97M-V is off by a mean of 0.22 eV (2.9%), which passes the limit of 5% that was set beforehand, as do its trends."], "members": [{"member": "CuCp (X = Cp)", "ωB97M-V": 7.52, "PBE0-D3(BJ)": 7.43, "r²SCAN-D4": 7.34, "B2GP-PLYP-D3(BJ)": 7.6, "CCSD(T)": 7.61}, {"member": "Cu(allyl) (X = allyl, allyl)", "ωB97M-V": 7.25, "PBE0-D3(BJ)": 7.26, "r²SCAN-D4": 7.3, "B2GP-PLYP-D3(BJ)": 7.38, "CCSD(T)": 7.33}, {"member": "CuH (X = H)", "ωB97M-V": 9.38, "PBE0-D3(BJ)": 9.37, "r²SCAN-D4": 9.46, "B2GP-PLYP-D3(BJ)": 9.99, "CCSD(T)": 9.48}, {"member": "CuMe (X = Me)", "ωB97M-V": 8.58, "PBE0-D3(BJ)": 8.56, "r²SCAN-D4": 8.63, "B2GP-PLYP-D3(BJ)": 8.7, "CCSD(T)": 8.65}, {"member": "CuEt (X = Et)", "ωB97M-V": 8.02, "PBE0-D3(BJ)": 7.98, "r²SCAN-D4": 8.05, "B2GP-PLYP-D3(BJ)": 8.16, "CCSD(T)": 8.14}, {"member": "CuF (X = F)", "note": "The double hybrid lies 0.60 eV outside the other functionals' range for this value. Either side may be wrong, as where one determinant describes a species badly.", "ωB97M-V": 10.36, "PBE0-D3(BJ)": 10.27, "r²SCAN-D4": 10.28, "B2GP-PLYP-D3(BJ)": 10.96, "CCSD(T)": 10.54}, {"member": "CuCl (X = Cl)", "ωB97M-V": 10.04, "PBE0-D3(BJ)": 9.95, "r²SCAN-D4": 9.83, "B2GP-PLYP-D3(BJ)": 10.12, "CCSD(T)": 10.14}, {"member": "CuBr (X = Br)", "note": "The spin–orbit shift, which is only rough for a transition metal's ions, is 0.15 eV for this value.", "ωB97M-V": 9.48, "PBE0-D3(BJ)": 9.47, "r²SCAN-D4": 9.39, "B2GP-PLYP-D3(BJ)": 9.55, "CCSD(T)": 9.56}, {"member": "CuI (X = I)", "note": "The spin–orbit shift, which is only rough for a transition metal's ions, is 0.30 eV for this value.", "ωB97M-V": 8.75, "PBE0-D3(BJ)": 8.8, "r²SCAN-D4": 8.75, "B2GP-PLYP-D3(BJ)": 8.79, "CCSD(T)": 8.79}, {"member": "Cu(NH2) (X = NH2, amido)", "ωB97M-V": 7.88, "PBE0-D3(BJ)": 7.85, "r²SCAN-D4": 7.92, "B2GP-PLYP-D3(BJ)": 7.96, "CCSD(T)": 7.95}, {"member": "Cu(NHMe) (X = NHMe, methylamido)", "ωB97M-V": 7.13, "PBE0-D3(BJ)": 7.1, "r²SCAN-D4": 7.19, "B2GP-PLYP-D3(BJ)": 7.23, "CCSD(T)": 7.25}, {"member": "Cu(NMe2) (X = NMe2, dimethylamido)", "note": "Cu(NMe2)⁺ keeps 1 imaginary mode, of up to 76i cm⁻¹, which pushing the atoms that way didn't remove.", "ωB97M-V": 6.68, "PBE0-D3(BJ)": 6.65, "r²SCAN-D4": 6.74, "B2GP-PLYP-D3(BJ)": 6.78, "CCSD(T)": 6.81}, {"member": "Cu(NEtMe) (X = NEtMe, ethylmethylamido)", "ωB97M-V": 6.6, "PBE0-D3(BJ)": 6.55, "r²SCAN-D4": 6.63, "B2GP-PLYP-D3(BJ)": 6.7, "CCSD(T)": 6.72}, {"member": "Cu(NEt2) (X = NEt2, diethylamido)", "ωB97M-V": 6.53, "PBE0-D3(BJ)": 6.47, "r²SCAN-D4": 6.52, "B2GP-PLYP-D3(BJ)": 6.63, "CCSD(T)": 6.66}, {"member": "Cu(OH) (X = OH, hydroxo)", "ωB97M-V": 9.21, "PBE0-D3(BJ)": 9.14, "r²SCAN-D4": 9.13, "B2GP-PLYP-D3(BJ)": 9.44, "CCSD(T)": 9.39}, {"member": "Cu(OMe) (X = OMe, methoxo)", "ωB97M-V": 8.27, "PBE0-D3(BJ)": 8.21, "r²SCAN-D4": 8.27, "B2GP-PLYP-D3(BJ)": 8.45, "CCSD(T)": 8.45}, {"member": "Cu(OEt) (X = OEt, ethoxo)", "ωB97M-V": 8.13, "PBE0-D3(BJ)": 8.05, "r²SCAN-D4": 8.08, "B2GP-PLYP-D3(BJ)": 8.33, "CCSD(T)": 8.34}, {"member": "Cu(OiPr) (X = OiPr, isopropoxo)", "ωB97M-V": 8.11, "PBE0-D3(BJ)": 8.02, "r²SCAN-D4": 8.04, "B2GP-PLYP-D3(BJ)": 8.3, "CCSD(T)": 8.3}, {"member": "Cu(OtBu) (X = OtBu, tert-butoxo)", "ωB97M-V": 8.03, "PBE0-D3(BJ)": 7.93, "r²SCAN-D4": 7.94, "B2GP-PLYP-D3(BJ)": 8.22, "CCSD(T)": 8.22}, {"member": "Cu(O2CH) (X = O2CH, formato)", "note": "The double hybrid lies 0.71 eV outside the other functionals' range for this value. Either side may be wrong, as where one determinant describes a species badly.", "ωB97M-V": 8.99, "PBE0-D3(BJ)": 8.8, "r²SCAN-D4": 8.56, "B2GP-PLYP-D3(BJ)": 9.71, "CCSD(T)": 9.18}, {"member": "Cu(OAc) (X = OAc, acetato)", "note": "The double hybrid lies 0.71 eV outside the other functionals' range for this value. Either side may be wrong, as where one determinant describes a species badly.", "ωB97M-V": 8.51, "PBE0-D3(BJ)": 8.29, "r²SCAN-D4": 8.03, "B2GP-PLYP-D3(BJ)": 9.22, "CCSD(T)": 8.71}, {"member": "Cu(acac) (X = acac, acetylacetonato)", "note": "The double hybrid lies 0.67 eV outside the other functionals' range for this value. Either side may be wrong, as where one determinant describes a species badly.", "ωB97M-V": 7.74, "PBE0-D3(BJ)": 7.48, "r²SCAN-D4": 7.26, "B2GP-PLYP-D3(BJ)": 8.41}, {"member": "Cu(hfac) (X = hfac, hexafluoroacetylacetonato)", "note": "The double hybrid lies 0.69 eV outside the other functionals' range for this value. Either side may be wrong, as where one determinant describes a species badly.", "ωB97M-V": 8.91, "PBE0-D3(BJ)": 8.64, "r²SCAN-D4": 8.38, "B2GP-PLYP-D3(BJ)": 9.6}, {"member": "Cu(thd) (X = thd, 2,2,6,6-tetramethyl-3,5-heptanedionato)", "note": "The double hybrid lies 0.66 eV outside the other functionals' range for this value. Either side may be wrong, as where one determinant describes a species badly.", "ωB97M-V": 7.52, "PBE0-D3(BJ)": 7.22, "r²SCAN-D4": 6.97, "B2GP-PLYP-D3(BJ)": 8.18}, {"member": "Cu(dmap) (X = dmap, 1-dimethylamino-2-propoxo)", "ωB97M-V": 7.05, "PBE0-D3(BJ)": 6.82, "r²SCAN-D4": 6.65, "B2GP-PLYP-D3(BJ)": 7.62}], "agreement": {"margin": 0.05, "all methods": {"on_each_member's_sign": {"agree": 25, "disagree": 0}, "on_each_pair's_order": {"agree": 260, "disagree": 25, "too_close_to_tell": 15}}, "PBE0-D3(BJ) against ωB97M-V": {"on_each_member's_sign": {"agree": 25, "disagree": 0}, "on_each_pair's_order": {"agree": 292, "disagree": 1, "too_close_to_tell": 7}, "mean_difference": -0.0944, "mean_absolute_difference_as_percent_of_the_mean_size": 1.2, "mean_absolute_difference_in_changes_between_members_as_percent_of_their_mean_size": 8.6}, "r²SCAN-D4 against ωB97M-V": {"on_each_member's_sign": {"agree": 25, "disagree": 0}, "on_each_pair's_order": {"agree": 278, "disagree": 10, "too_close_to_tell": 12}, "mean_difference": -0.133, "mean_absolute_difference_as_percent_of_the_mean_size": 2.0, "mean_absolute_difference_in_changes_between_members_as_percent_of_their_mean_size": 18.9}, "B2GP-PLYP-D3(BJ) against ωB97M-V": {"on_each_member's_sign": {"agree": 25, "disagree": 0}, "on_each_pair's_order": {"agree": 278, "disagree": 14, "too_close_to_tell": 8}, "mean_difference": 0.294, "mean_absolute_difference_as_percent_of_the_mean_size": 3.6, "mean_absolute_difference_in_changes_between_members_as_percent_of_their_mean_size": 22.6}, "CCSD(T) against ωB97M-V": {"on_each_member's_sign": {"agree": 21, "disagree": 0}, "on_each_pair's_order": {"agree": 207, "disagree": 1, "too_close_to_tell": 2}, "mean_difference": 0.132, "mean_absolute_difference_as_percent_of_the_mean_size": 1.6, "mean_absolute_difference_in_changes_between_members_as_percent_of_their_mean_size": 4.7}}}, {"quantity": "the adiabatic electron affinity, in eV", "methods_and_checks": ["Single points in PySCF, in a triple-zeta basis with diffuse functions (quadruple zeta for CCSD(T)), on ωB97X-D3(BJ) structures, with a shared spin–orbit shift and, unless the value is vertical, zero-point energy. A member may never have been made. Each ion has the lowest form that any start reached. Other isomers weren't searched for, and may lie lower. The check that follows covers only the members that are marked as within it. On 36 measured adiabatic electron affinities of transition metals' compounds (mostly oxides and carbonyls, with only two halides), ωB97M-V is off by a mean of 0.20 eV (9.8%), which passes the limit of 12% that was set beforehand, as do its trends."], "members": [{"member": "CuCp (X = Cp)", "note": "CuCp⁻ keeps 1 imaginary mode, of up to 67i cm⁻¹, which pushing the atoms that way didn't remove.", "ωB97M-V": 0.72, "PBE0-D3(BJ)": 0.87, "r²SCAN-D4": 1.06, "B2GP-PLYP-D3(BJ)": 0.79, "CCSD(T)": 0.78}, {"member": "Cu(allyl) (X = allyl, allyl)", "ωB97M-V": 0.58, "PBE0-D3(BJ)": 0.68, "r²SCAN-D4": 0.79, "B2GP-PLYP-D3(BJ)": 0.58, "CCSD(T)": 0.62}, {"member": "CuH (X = H)", "ωB97M-V": 0.32, "PBE0-D3(BJ)": 0.46, "r²SCAN-D4": 0.58, "B2GP-PLYP-D3(BJ)": 0.36, "CCSD(T)": 0.4}, {"member": "CuMe (X = Me)", "ωB97M-V": 0.31, "PBE0-D3(BJ)": 0.44, "r²SCAN-D4": 0.52, "B2GP-PLYP-D3(BJ)": 0.34, "CCSD(T)": 0.39}, {"member": "CuEt (X = Et)", "ωB97M-V": 0.31, "PBE0-D3(BJ)": 0.41, "r²SCAN-D4": 0.49, "B2GP-PLYP-D3(BJ)": 0.31, "CCSD(T)": 0.37}, {"member": "CuF (X = F)", "ωB97M-V": 1.19, "PBE0-D3(BJ)": 1.33, "r²SCAN-D4": 1.52, "B2GP-PLYP-D3(BJ)": 1.25, "CCSD(T)": 1.22}, {"member": "CuCl (X = Cl)", "note": "It's within the check.", "ωB97M-V": 1.28, "PBE0-D3(BJ)": 1.39, "r²SCAN-D4": 1.56, "B2GP-PLYP-D3(BJ)": 1.33, "CCSD(T)": 1.33}, {"member": "CuBr (X = Br)", "note": "It's within the check.", "ωB97M-V": 1.31, "PBE0-D3(BJ)": 1.42, "r²SCAN-D4": 1.58, "B2GP-PLYP-D3(BJ)": 1.35, "CCSD(T)": 1.37}, {"member": "CuI (X = I)", "ωB97M-V": 1.33, "PBE0-D3(BJ)": 1.43, "r²SCAN-D4": 1.59, "B2GP-PLYP-D3(BJ)": 1.36, "CCSD(T)": 1.4}, {"member": "Cu(NH2) (X = NH2, amido)", "ωB97M-V": 0.62, "PBE0-D3(BJ)": 0.74, "r²SCAN-D4": 0.85, "B2GP-PLYP-D3(BJ)": 0.66, "CCSD(T)": 0.69}, {"member": "Cu(NHMe) (X = NHMe, methylamido)", "ωB97M-V": 0.66, "PBE0-D3(BJ)": 0.76, "r²SCAN-D4": 0.86, "B2GP-PLYP-D3(BJ)": 0.68, "CCSD(T)": 0.71}, {"member": "Cu(NMe2) (X = NMe2, dimethylamido)", "ωB97M-V": 0.8, "PBE0-D3(BJ)": 0.88, "r²SCAN-D4": 0.98, "B2GP-PLYP-D3(BJ)": 0.8, "CCSD(T)": 0.83}, {"member": "Cu(NEtMe) (X = NEtMe, ethylmethylamido)", "ωB97M-V": 0.78, "PBE0-D3(BJ)": 0.86, "r²SCAN-D4": 0.97, "B2GP-PLYP-D3(BJ)": 0.78, "CCSD(T)": 0.82}, {"member": "Cu(NEt2) (X = NEt2, diethylamido)", "ωB97M-V": 0.75, "PBE0-D3(BJ)": 0.84, "r²SCAN-D4": 0.95, "B2GP-PLYP-D3(BJ)": 0.76, "CCSD(T)": 0.8}, {"member": "Cu(OH) (X = OH, hydroxo)", "ωB97M-V": 0.89, "PBE0-D3(BJ)": 1.02, "r²SCAN-D4": 1.17, "B2GP-PLYP-D3(BJ)": 0.94, "CCSD(T)": 0.94}, {"member": "Cu(OMe) (X = OMe, methoxo)", "ωB97M-V": 1.0, "PBE0-D3(BJ)": 1.11, "r²SCAN-D4": 1.24, "B2GP-PLYP-D3(BJ)": 1.02, "CCSD(T)": 1.04}, {"member": "Cu(OEt) (X = OEt, ethoxo)", "ωB97M-V": 1.0, "PBE0-D3(BJ)": 1.1, "r²SCAN-D4": 1.23, "B2GP-PLYP-D3(BJ)": 1.03, "CCSD(T)": 1.04}, {"member": "Cu(OiPr) (X = OiPr, isopropoxo)", "ωB97M-V": 1.0, "PBE0-D3(BJ)": 1.09, "r²SCAN-D4": 1.22, "B2GP-PLYP-D3(BJ)": 1.02, "CCSD(T)": 1.04}, {"member": "Cu(OtBu) (X = OtBu, tert-butoxo)", "ωB97M-V": 1.04, "PBE0-D3(BJ)": 1.12, "r²SCAN-D4": 1.26, "B2GP-PLYP-D3(BJ)": 1.05, "CCSD(T)": 1.08}, {"member": "Cu(O2CH) (X = O2CH, formato)", "note": "Cu(O2CH)⁻ has 1 stretched or broken Cu–O bond (3.14 Å). So this value isn't comparable with an intact ion's.", "ωB97M-V": 1.13, "PBE0-D3(BJ)": 1.29, "r²SCAN-D4": 1.47, "B2GP-PLYP-D3(BJ)": 1.22, "CCSD(T)": 1.16}, {"member": "Cu(OAc) (X = OAc, acetato)", "note": "Cu(OAc)⁻ has 1 stretched or broken Cu–O bond (4.08 Å). So this value isn't comparable with an intact ion's.", "ωB97M-V": 1.02, "PBE0-D3(BJ)": 1.18, "r²SCAN-D4": 1.37, "B2GP-PLYP-D3(BJ)": 1.11, "CCSD(T)": 1.07}, {"member": "Cu(acac) (X = acac, acetylacetonato)", "ωB97M-V": 0.3, "PBE0-D3(BJ)": 0.41, "r²SCAN-D4": 0.51, "B2GP-PLYP-D3(BJ)": 0.27}, {"member": "Cu(hfac) (X = hfac, hexafluoroacetylacetonato)", "ωB97M-V": 1.5, "PBE0-D3(BJ)": 1.56, "r²SCAN-D4": 1.73, "B2GP-PLYP-D3(BJ)": 1.46}, {"member": "Cu(thd) (X = thd, 2,2,6,6-tetramethyl-3,5-heptanedionato)", "ωB97M-V": 0.41, "PBE0-D3(BJ)": 0.51, "r²SCAN-D4": 0.64, "B2GP-PLYP-D3(BJ)": 0.37}, {"member": "Cu(dmap) (X = dmap, 1-dimethylamino-2-propoxo)", "ωB97M-V": 0.37, "PBE0-D3(BJ)": 0.51, "r²SCAN-D4": 0.65, "B2GP-PLYP-D3(BJ)": 0.35}], "agreement": {"margin": 0.05, "all methods": {"on_each_member's_sign": {"agree": 25, "disagree": 0}, "on_each_pair's_order": {"agree": 264, "disagree": 2, "too_close_to_tell": 34}}, "PBE0-D3(BJ) against ωB97M-V": {"on_each_member's_sign": {"agree": 25, "disagree": 0}, "on_each_pair's_order": {"agree": 269, "disagree": 0, "too_close_to_tell": 31}, "mean_difference": 0.112, "mean_absolute_difference_as_percent_of_the_mean_size": 13.5, "mean_absolute_difference_in_changes_between_members_as_percent_of_their_mean_size": 7.2}, "r²SCAN-D4 against ωB97M-V": {"on_each_member's_sign": {"agree": 25, "disagree": 0}, "on_each_pair's_order": {"agree": 268, "disagree": 2, "too_close_to_tell": 30}, "mean_difference": 0.247, "mean_absolute_difference_as_percent_of_the_mean_size": 29.9, "mean_absolute_difference_in_changes_between_members_as_percent_of_their_mean_size": 13.6}, "B2GP-PLYP-D3(BJ) against ωB97M-V": {"on_each_member's_sign": {"agree": 25, "disagree": 0}, "on_each_pair's_order": {"agree": 266, "disagree": 0, "too_close_to_tell": 34}, "mean_difference": 0.0228, "mean_absolute_difference_as_percent_of_the_mean_size": 4.0, "mean_absolute_difference_in_changes_between_members_as_percent_of_their_mean_size": 9.6}, "CCSD(T) against ωB97M-V": {"on_each_member's_sign": {"agree": 21, "disagree": 0}, "on_each_pair's_order": {"agree": 186, "disagree": 0, "too_close_to_tell": 24}, "mean_difference": 0.0505, "mean_absolute_difference_as_percent_of_the_mean_size": 5.9, "mean_absolute_difference_in_changes_between_members_as_percent_of_their_mean_size": 4.7}}}, {"quantity": "the peak of the total cross section for ionisation by electrons, in Å²", "methods_and_checks": ["The binary-encounter-Bethe (BEB) model, on PySCF's Hartree–Fock orbitals with its threshold moved to DFT's ionisation energy, or on G₀W₀'s levels from ωB97X-D3(BJ). Both have core potentials beyond Ne. On 1 measured peak cross section of a transition metal's compound, BEB on Hartree–Fock's levels is off by 0.30 Å² (2.0%), but that is too few to judge."], "members": [{"member": "CuCp (X = Cp)", "BEB on Hartree–Fock's levels": 13.4, "BEB on G₀W₀'s levels": 16.0}, {"member": "Cu(allyl) (X = allyl, allyl)", "BEB on Hartree–Fock's levels": 10.6, "BEB on G₀W₀'s levels": 12.4}, {"member": "CuH (X = H)", "BEB on Hartree–Fock's levels": 3.83, "BEB on G₀W₀'s levels": 4.52}, {"member": "CuMe (X = Me)", "BEB on Hartree–Fock's levels": 6.1, "BEB on G₀W₀'s levels": 7.55}, {"member": "CuEt (X = Et)", "BEB on Hartree–Fock's levels": 8.73, "BEB on G₀W₀'s levels": 10.6}, {"member": "CuF (X = F)", "BEB on Hartree–Fock's levels": 4.48, "BEB on G₀W₀'s levels": 5.49}, {"member": "CuCl (X = Cl)", "BEB on Hartree–Fock's levels": 6.76, "BEB on G₀W₀'s levels": 6.9}, {"member": "CuBr (X = Br)", "BEB on Hartree–Fock's levels": 7.75, "BEB on G₀W₀'s levels": 7.63}, {"member": "CuI (X = I)", "BEB on Hartree–Fock's levels": 9.21, "BEB on G₀W₀'s levels": 8.81}, {"member": "Cu(NH2) (X = NH2, amido)", "BEB on Hartree–Fock's levels": 6.11, "BEB on G₀W₀'s levels": 7.17}, {"member": "Cu(NHMe) (X = NHMe, methylamido)", "BEB on Hartree–Fock's levels": 8.73, "BEB on G₀W₀'s levels": 10.3}, {"member": "Cu(NMe2) (X = NMe2, dimethylamido)", "BEB on Hartree–Fock's levels": 11.3, "BEB on G₀W₀'s levels": 13.4}, {"member": "Cu(NEtMe) (X = NEtMe, ethylmethylamido)", "BEB on Hartree–Fock's levels": 13.9, "BEB on G₀W₀'s levels": 16.2}, {"member": "Cu(NEt2) (X = NEt2, diethylamido)", "BEB on Hartree–Fock's levels": 16.3, "BEB on G₀W₀'s levels": 19.2}, {"member": "Cu(OH) (X = OH, hydroxo)", "BEB on Hartree–Fock's levels": 5.47, "BEB on G₀W₀'s levels": 6.38}, {"member": "Cu(OMe) (X = OMe, methoxo)", "BEB on Hartree–Fock's levels": 8.23, "BEB on G₀W₀'s levels": 9.39}, {"member": "Cu(OEt) (X = OEt, ethoxo)", "BEB on Hartree–Fock's levels": 10.2, "BEB on G₀W₀'s levels": 12.1}, {"member": "Cu(OiPr) (X = OiPr, isopropoxo)", "BEB on Hartree–Fock's levels": 12.8, "BEB on G₀W₀'s levels": 14.8}, {"member": "Cu(OtBu) (X = OtBu, tert-butoxo)", "BEB on Hartree–Fock's levels": 15.4, "BEB on G₀W₀'s levels": 17.7}, {"member": "Cu(O2CH) (X = O2CH, formato)", "BEB on Hartree–Fock's levels": 7.91, "BEB on G₀W₀'s levels": 9.23}, {"member": "Cu(OAc) (X = OAc, acetato)", "BEB on Hartree–Fock's levels": 10.3, "BEB on G₀W₀'s levels": 12.0}, {"member": "Cu(acac) (X = acac, acetylacetonato)", "BEB on Hartree–Fock's levels": 16.4, "BEB on G₀W₀'s levels": 19.8}, {"member": "Cu(hfac) (X = hfac, hexafluoroacetylacetonato)", "BEB on Hartree–Fock's levels": 18.0, "BEB on G₀W₀'s levels": 22.0}, {"member": "Cu(thd) (X = thd, 2,2,6,6-tetramethyl-3,5-heptanedionato)", "BEB on Hartree–Fock's levels": 30.3, "BEB on G₀W₀'s levels": 37.0}, {"member": "Cu(dmap) (X = dmap, 1-dimethylamino-2-propoxo)", "BEB on Hartree–Fock's levels": 19.1, "BEB on G₀W₀'s levels": 23.0}], "agreement": {"BEB on G₀W₀'s levels against BEB on Hartree–Fock's levels": {"on_each_member's_sign": {"agree": 25, "disagree": 0}, "on_each_pair's_order": {"agree": 291, "disagree": 8, "too_close_to_tell": 1}, "mean_difference": 1.93, "mean_absolute_difference_as_percent_of_the_mean_size": 17.5, "mean_absolute_difference_in_changes_between_members_as_percent_of_their_mean_size": 25.5}}}, {"quantity": "the mean static electronic polarisability, in Å³", "methods_and_checks": ["ωB97M-V without its VV10 term, in PySCF, with all electrons in x2c-TZVPPall and diffuse functions. The polarisability is the electronic part alone, from the dipole in small static fields. The check that follows covers only the members that are marked as within it. On 16 measured polarisabilities (of hydrides, halides, three metallocenes and OsO4), ωB97M-V is off by a mean of 0.31 Å³ (3.6%), which passes the limit of 6% that was set beforehand, as do its trends."], "members": [{"member": "CuCp (X = Cp)", "ωB97M-V": 11.3}, {"member": "Cu(allyl) (X = allyl, allyl)", "ωB97M-V": 11.3}, {"member": "CuH (X = H)", "ωB97M-V": 4.77}, {"member": "CuMe (X = Me)", "ωB97M-V": 6.79}, {"member": "CuEt (X = Et)", "ωB97M-V": 8.91}, {"member": "CuF (X = F)", "ωB97M-V": 3.27}, {"member": "CuCl (X = Cl)", "ωB97M-V": 5.59}, {"member": "CuBr (X = Br)", "ωB97M-V": 6.89}, {"member": "CuI (X = I)", "ωB97M-V": 9.05}, {"member": "Cu(NH2) (X = NH2, amido)", "ωB97M-V": 5.93}, {"member": "Cu(NHMe) (X = NHMe, methylamido)", "ωB97M-V": 8.03}, {"member": "Cu(NMe2) (X = NMe2, dimethylamido)", "ωB97M-V": 10.2}, {"member": "Cu(NEtMe) (X = NEtMe, ethylmethylamido)", "ωB97M-V": 11.9}, {"member": "Cu(NEt2) (X = NEt2, diethylamido)", "ωB97M-V": 13.6}, {"member": "Cu(OH) (X = OH, hydroxo)", "ωB97M-V": 4.55}, {"member": "Cu(OMe) (X = OMe, methoxo)", "ωB97M-V": 6.67}, {"member": "Cu(OEt) (X = OEt, ethoxo)", "ωB97M-V": 8.44}, {"member": "Cu(OiPr) (X = OiPr, isopropoxo)", "ωB97M-V": 10.2}, {"member": "Cu(OtBu) (X = OtBu, tert-butoxo)", "ωB97M-V": 12.2}, {"member": "Cu(O2CH) (X = O2CH, formato)", "ωB97M-V": 5.69}, {"member": "Cu(OAc) (X = OAc, acetato)", "ωB97M-V": 7.58}, {"member": "Cu(acac) (X = acac, acetylacetonato)", "ωB97M-V": 13.8}, {"member": "Cu(hfac) (X = hfac, hexafluoroacetylacetonato)", "ωB97M-V": 14.0}, {"member": "Cu(thd) (X = thd, 2,2,6,6-tetramethyl-3,5-heptanedionato)", "ωB97M-V": 24.7}, {"member": "Cu(dmap) (X = dmap, 1-dimethylamino-2-propoxo)", "ωB97M-V": 14.6}]}]}